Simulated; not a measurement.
{"formula": "CsRbCo2Cl8", "space_group": "P-1", "property": "altermagnetism and spin splitting", "method": {"name": "r²SCAN+U+rVV10 (U = 2.3 eV on Co)", "program": "dft", "known_error": "Its classing of a given order agreed with a second analysis for all 137 antiferromagnets in our tests, so it is as sure as the calculated order and structure."}, "notes": ["The remaining notes are on the crystal's structure and ground state.", "In our tests on five chlorides and bromides, the gap in r²SCAN with a U was up to 1.5 eV too narrow.", "r²SCAN+U+rVV10 can choose the wrong magnetic order, or give one to a crystal that really has none.", "With a U, an order of the d orbitals can distort a crystal far more than it really does."], "values": {"is_altermagnet": false, "largest_spin_moment_within_a_sphere_μB": 2.85}, "structure": {"cell": {"a": 6.659, "b": 6.789, "c": 9.987, "alpha": 71.22, "beta": 70.89, "gamma": 61.11}, "sites": [["Cs", "1a", 0, 0, 0], ["Rb", "1h", 0.5, 0.5, 0.5], ["Co", "2i", 0.2651, 0.2552, 0.2257], ["Cl", "2i", 0.0163, 0.439, 0.6962], ["Cl", "2i", 0.1656, 0.9694, 0.3101], ["Cl", "2i", 0.3326, 0.34, 0.9908], ["Cl", "2i", 0.427, 0.8544, 0.6892]], "relaxed_in": "r²SCAN+U+rVV10 (U = 2.3 eV on Co)", "starting_structure": "a calculated one from the Alexandria database"}, "ground_state": {"method": "r²SCAN+U+rVV10", "program": "dft", "energy_above_hull_meV_per_atom": 82, "magnetic_order": "antiferromagnetic"}, "notes_on_the_results": {"notes": ["In the calculated order, spins are parallel out to 5.69 Å, and opposed in all of the Co–Co pairs at 5.77 Å and in all at 6.35 Å. The real crystal's pattern can be another.", "It isn't an altermagnet, since a translation takes one spin's atoms to the other's, which makes the two spins' bands the same at every k-point. None of the orders that were searched is one.", "The remaining notes are on the crystal's structure and ground state.", "The crystal's relaxation began in space group R-3 with 12 atoms in the primitive cell, and didn't keep that symmetry."]}}